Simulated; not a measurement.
{"formula": "V4WMn", "space_group": "P2/m", "property": "magnetic ground state among collinear orders", "method": {"name": "r²SCAN", "program": "dft", "known_error": "On metals of V to Ni other than oxides and halides in our tests, it told rightly whether a magnet has a net moment or is an antiferromagnet in 82 of 96, made strong magnets' net moments 14% too large on average, and gave moments to 13 of 22 that have no magnetic order. Its competing phases and elements may have used any of our builds. Put on one zero, their energies agreed within 0.13 meV per atom in nine of ten, but about one magnetic run in fifty ended in another state."}, "notes": ["The moments are spins alone, and a site's is that within a sphere whose radius is about 0.4 of its atom's shortest bond.", "A label such as V1 counts that element's sites, in the structure's order.", "The values with spin–orbit coupling rest on a further run, with no atom moved and the spins started along c. All the others leave it out.", "Plain r²SCAN's moments in the antiferromagnetic metals that we tested were about right where the measured ones are large, but 1 to 2 μB too high where those are about 2 μB or less. Plain r²SCAN also gives moments, small or large, to many metals that have no magnetic order."], "caution": "Some of these results are doubtful; see the notes after them.", "structure": {"cell": {"a": 2.656, "b": 4.169, "c": 7.369, "beta": 89.26}, "sites": [["V", "2m", 0.3351, 0, 0.3387], ["V", "2n", 0.3322, 0.5, 0.8284], ["W", "1a", 0, 0, 0], ["Mn", "1f", 0, 0.5, 0.5]], "relaxed_in": "r²SCAN", "starting_structure": "a calculated one from the Alexandria database"}, "values": {"magnetic_order": "antiferromagnetic", "kind_of_order_is_decided_in_this_method": true, "net_moment_μB_per_formula_unit": 0.0, "site_moments_μB": {"V1": [1.07, -1.07], "V2": [0.62, -0.62], "Mn": [2.48, -2.48]}, "with_spin_orbit": {"sizes_of_spin_moments_μB": {"V": {"from": 0.62, "to": 1.06}, "Mn": 2.47}}, "without_it_on_the_same_k_points": {"sizes_of_spin_moments_μB": {"V": {"from": 0.62, "to": 1.07}, "Mn": 2.48}}, "list_of_orders": [{"order": "the ground state's order (spins opposed in all of the V1–V1 pairs at 2.54 Å, all of the Mn–V1 pairs at 2.55 Å and none of the V1–V1 pairs at 5.06 Å)", "energy_meV_per_magnetic_atom": -28}, {"order": "spins opposed in all of the V1–V1 pairs at 2.54 Å, all of the Mn–V1 pairs at 2.55 Å and all of the V1–V1 pairs at 5.06 Å", "energy_meV_per_magnetic_atom": -6.2}, {"order": "spins opposed in none of the V1–V1 pairs at 2.54 Å, all of the Mn–V1 pairs at 2.55 Å and none of the V1–V1 pairs at 5.06 Å", "energy_meV_per_magnetic_atom": 0}]}, "ground_state": {"method": "r²SCAN", "program": "dft", "energy_above_hull_meV_per_atom": 44}, "notes_on_the_results": {"notes": ["By their coarse meshes of k-points, the list's energies can be several meV off.", "Spins are opposed in all of the V1–V1 pairs at 2.54 Å and in all of the Mn–V1 pairs at 2.55 Å.", "This is the lowest state found from 51 collinear starts. The list's distances and energies, per V or Mn atom, are from rougher runs with fewer k-points, on one structure close to the final one. With the two compared states relaxed and with the full k-points, this state lies 19.0 meV per V or Mn atom below the state that parallel spins led to. Some spins of a parallel start turned over by themselves, so there is no relaxed parallel state to compare with."]}}